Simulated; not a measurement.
{"material": "amorphous Zr₀.₈Sr₀.₂O₁.₁N₀.₄₇ on GaN", "family": "amorphous insulators on GaN and silicon carbide", "design": {"channel": "GaN", "host": "Zr", "guest": "Sr", "share": 0.2, "nitrogen": 0.3}, "what": "one cell of amorphous Zr₀.₈Sr₀.₂O₁.₁N₀.₄₇", "formula": "Sr8Zr32N18O45", "method": "Quenched from the melt with the learned potential PET-MAD, which also gave the vibrations, and relaxed with its cell in r²SCAN (our DFT code). The gap with vibrations is from one snapshot, so its difference from the gap at rest is noisy. A gap is at Γ. It passes over one filled level for every 20 anions, and up to as many empty ones that are spread over fewer than ten atoms. The optical permittivity is from r²SCAN in VASP.", "check_against_measurements": {"summary": "Barriers for holes were compared with 18 photoemission values from three groups, mostly of simple oxides on GaN. A change of insulator within one group's values was 0.63 eV off, against 1.03 eV for predicting no change, but among the metal oxides alone it was hardly better than predicting no change. Barriers for electrons failed the same check (1.6 eV off, no better than no change), and oxynitrides, the interface's own dipole and the other properties are unchecked.", "properties": {"barrier for holes": {"bar": "missed, with an error in a change of 0.63 eV, where 0.5 was allowed and predicting no change gives 1.03", "least_change_taken_as_resolved": "0.65 eV"}}, "failed": {"barrier for electrons": "an error in a change of 1.63 eV, against a bar of 0.50 and 1.60 for predicting no change"}}, "known_limit": "Against 12 measured cases on GaN and SiC, ten of this method's conduction edges were within about 0.8 eV, as often high as low. MgO's was about 3 eV too low, and that of an oxide of Al and Ti 1.5 eV too high. So a change in the barrier for electrons between insulators was no better than predicting none.", "caveats": ["By our own rule, a cell is partly crystallised if its cations' strongest Bragg peak is over half a perfect crystal's. Glassy ones have 0.15 to 0.4 of it, and some lie between.", "The hybrid's gaps of these glasses can miss those of real films by about 2 eV either way. Silica's is 9.9 eV against a measured 8.9 (Afanas'ev and Stesmans, 2000), and MgO's barriers on GaN are 2.3 eV for holes and 0.1 for electrons, against a measured 1.2 and 2.8 (Supardan and colleagues, 2019)."], "quench_ps": 13.8, "partly_crystallised": false, "density_g_cm3": 5.059, "optical_permittivity_zz": 4.974, "gap_ev": {"r2scan": 2.88, "hse06": 3.64, "dielectric_dependent_pbe0": 4.008, "dielectric_dependent_pbe0_with_vibrations": 3.682}, "cations": {"Sr": {"anions_around": 6.375, "median_bond_angstrom": 2.584}, "Zr": {"anions_around": 5.875, "median_bond_angstrom": 2.131}}, "largest_force_left_ev_angstrom": 0.038, "structure_from_learned_potential": {"lattice_angstrom": [[11.488, 0.0, 0.0], [0.0, 11.488, 0.0], [0.0, 0.0, 11.488]], "sites_fractional": [["N", 0.6909, 0.7661, 0.6658], ["Zr", 0.3379, 0.2055, 0.3661], ["Zr", 0.1624, 0.1528, 0.5801], ["O", 0.4075, 0.0158, 0.4425], ["Sr", 0.0942, 0.0301, 0.0976], ["O", 0.3487, 0.9041, 0.838], ["O", 0.7883, 0.7166, 0.3665], ["Sr", 0.401, 0.2463, 0.0621], ["O", 0.2493, 0.6046, 0.2746], ["O", 0.12, 0.9879, 0.5167], ["Zr", 0.3796, 0.0776, 0.781], ["O", 0.001, 0.3813, 0.2011], ["O", 0.4957, 0.6766, 0.8416], ["O", 0.5233, 0.8813, 0.211], ["Zr", 0.4146, 0.5922, 0.709], ["Zr", 0.3873, 0.5111, 0.1935], ["O", 0.5071, 0.4367, 0.0993], ["N", 0.3478, 0.2085, 0.5616], ["Zr", 0.8887, 0.7958, 0.2487], ["N", 0.2474, 0.5485, 0.756], ["O", 0.8892, 0.9479, 0.5103], ["Zr", 0.7363, 0.8957, 0.0462], ["O", 0.8001, 0.4716, 0.2886], ["Zr", 0.9387, 0.0365, 0.8157], ["N", 0.9002, 0.177, 0.4575], ["O", 0.8956, 0.6501, 0.8339], ["O", 0.7794, 0.9261, 0.2234], ["O", 0.5328, 0.1762, 0.7253], ["O", 0.3885, 0.1074, 0.2264], ["O", 0.2798, 0.2329, 0.7978], ["Zr", 0.017, 0.834, 0.5676], ["Zr", 0.1695, 0.8835, 0.7944], ["Zr", 0.3799, 0.9345, 0.2777], ["N", 0.8207, 0.7139, 0.0866], ["O", 0.994, 0.6259, 0.2807], ["O", 0.3933, 0.49, 0.5521], ["O", 0.4838, 0.427, 0.751], ["Zr", 0.3455, 0.6367, 0.442], ["N", 0.7122, 0.0766, 0.0421], ["Zr", 0.7962, 0.0814, 0.5764], ["Zr", 0.1858, 0.5699, 0.9317], ["O", 0.9703, 0.1336, 0.2353], ["N", 0.1519, 0.3584, 0.6016], ["O", 0.3182, 0.5871, 0.0406], ["O", 0.1504, 0.7439, 0.9067], ["Zr", 0.645, 0.3382, 0.7487], ["Sr", 0.6414, 0.0846, 0.2627], ["O", 0.2459, 0.018, 0.6789], ["Zr", 0.1555, 0.763, 0.2612], ["Zr", 0.8958, 0.2853, 0.306], ["Sr", 0.6144, 0.4262, 0.3981], ["O", 0.1822, 0.5867, 0.4902], ["Zr", 0.912, 0.5256, 0.1531], ["Zr", 0.9211, 0.4809, 0.88], ["N", 0.2965, 0.81, 0.3918], ["Zr", 0.5182, 0.1274, 0.5478], ["O", 0.9464, 0.4574, 0.7012], ["O", 0.1964, 0.215, 0.0351], ["Zr", 0.1066, 0.5321, 0.6345], ["Zr", 0.7983, 0.63, 0.6782], ["N", 0.9548, 0.6593, 0.5734], ["N", 0.1659, 0.1737, 0.3959], ["N", 0.0206, 0.5724, 0.0104], ["N", 0.6156, 0.8916, 0.912], ["Zr", 0.0094, 0.0452, 0.3859], ["Zr", 0.1203, 0.2328, 0.8908], ["O", 0.7535, 0.2555, 0.2107], ["O", 0.8228, 0.4298, 0.0201], ["Sr", 0.4099, 0.8106, 0.0099], ["O", 0.9533, 0.4087, 0.4486], ["Zr", 0.3213, 0.3544, 0.6595], ["Sr", 0.1437, 0.4255, 0.3542], ["Zr", 0.5561, 0.825, 0.7546], ["Sr", 0.6337, 0.5396, 0.9739], ["Zr", 0.8766, 0.5757, 0.4272], ["Zr", 0.3242, 0.8851, 0.557], ["N", 0.9962, 0.8887, 0.738], ["O", 0.656, 0.03, 0.4839], ["N", 0.0334, 0.86, 0.3473], ["O", 0.7667, 0.0486, 0.7559], ["Zr", 0.9621, 0.7487, 0.973], ["O", 0.5283, 0.2291, 0.4045], ["N", 0.7441, 0.2663, 0.6169], ["Zr", 0.923, 0.3079, 0.5997], ["N", 0.4257, 0.7339, 0.5896], ["N", 0.6795, 0.2662, 0.9037], ["O", 0.1868, 0.7958, 0.6364], ["O", 0.4786, 0.9697, 0.6576], ["Sr", 0.634, 0.8103, 0.4577], ["O", 0.8912, 0.921, 0.9638], ["O", 0.1185, 0.0353, 0.8847], ["O", 0.2598, 0.8778, 0.1612], ["O", 0.3322, 0.3591, 0.2675], ["Zr", 0.7962, 0.2346, 0.0347], ["O", 0.0414, 0.8084, 0.1237], ["O", 0.4771, 0.5814, 0.3276], ["Zr", 0.6313, 0.0838, 0.8839], ["O", 0.0909, 0.4077, 0.8802], ["O", 0.74, 0.5388, 0.5334], ["O", 0.9478, 0.1853, 0.9511], ["O", 0.459, 0.0944, 0.935], ["O", 0.7351, 0.4906, 0.7921], ["N", 0.9988, 0.1667, 0.6936]]}, "structure_after_r2scan": {"lattice_angstrom": [[11.326, -0.028, 0.187], [-0.028, 11.361, 0.173], [0.187, 0.173, 11.72]], "sites_fractional": [["N", 0.6885, 0.7654, 0.673], ["Zr", 0.3514, 0.1982, 0.3652], ["Zr", 0.1609, 0.1506, 0.5783], ["O", 0.4263, 0.0124, 0.4297], ["Sr", 0.0842, 0.026, 0.1017], ["O", 0.3514, 0.9025, 0.8329], ["O", 0.7896, 0.7215, 0.3709], ["Sr", 0.407, 0.2471, 0.0582], ["O", 0.2527, 0.6056, 0.2706], ["O", 0.1281, 0.9752, 0.5147], ["Zr", 0.378, 0.0802, 0.7747], ["O", 0.0042, 0.3887, 0.2083], ["O", 0.4834, 0.676, 0.8328], ["O", 0.5292, 0.8737, 0.1775], ["Zr", 0.4149, 0.5941, 0.6969], ["Zr", 0.3915, 0.5093, 0.1895], ["O", 0.5132, 0.4447, 0.0897], ["N", 0.3504, 0.2021, 0.5634], ["Zr", 0.8872, 0.7995, 0.2448], ["N", 0.2459, 0.5458, 0.7481], ["O", 0.8948, 0.9453, 0.5136], ["Zr", 0.7087, 0.8886, 0.0645], ["O", 0.8001, 0.4725, 0.2995], ["Zr", 0.9319, 0.0313, 0.8264], ["N", 0.9161, 0.1819, 0.4653], ["O", 0.8815, 0.6483, 0.8431], ["O", 0.7704, 0.9262, 0.2288], ["O", 0.5349, 0.1749, 0.7242], ["O", 0.4056, 0.1082, 0.2232], ["O", 0.2768, 0.2337, 0.7931], ["Zr", 0.0148, 0.8358, 0.5871], ["Zr", 0.1724, 0.8812, 0.7957], ["Zr", 0.3901, 0.931, 0.2634], ["N", 0.8126, 0.7125, 0.0936], ["O", 0.9924, 0.6323, 0.2789], ["O", 0.3973, 0.49, 0.5408], ["O", 0.482, 0.4244, 0.7347], ["Zr", 0.3474, 0.6391, 0.4313], ["N", 0.6952, 0.0758, 0.0502], ["Zr", 0.8101, 0.0837, 0.5862], ["Zr", 0.1842, 0.5643, 0.9283], ["O", 0.9738, 0.1401, 0.2433], ["N", 0.1488, 0.3553, 0.5987], ["O", 0.3103, 0.5756, 0.0392], ["O", 0.1556, 0.7404, 0.9072], ["Zr", 0.6443, 0.3369, 0.7494], ["Sr", 0.6425, 0.0897, 0.2717], ["O", 0.2423, 0.0174, 0.6787], ["Zr", 0.1545, 0.7644, 0.2535], ["Zr", 0.8954, 0.2902, 0.3104], ["Sr", 0.6082, 0.4382, 0.4101], ["O", 0.1816, 0.5873, 0.4837], ["Zr", 0.9075, 0.53, 0.1545], ["Zr", 0.9177, 0.4772, 0.8859], ["N", 0.2968, 0.815, 0.3819], ["Zr", 0.5288, 0.1294, 0.5508], ["O", 0.9459, 0.4588, 0.7076], ["O", 0.1987, 0.2093, 0.0329], ["Zr", 0.1079, 0.5342, 0.6311], ["Zr", 0.7966, 0.6268, 0.6833], ["N", 0.9553, 0.6609, 0.5767], ["N", 0.1771, 0.1673, 0.398], ["N", 0.0146, 0.5715, 0.0078], ["N", 0.6085, 0.8861, 0.9165], ["Zr", 0.0188, 0.0467, 0.3866], ["Zr", 0.1209, 0.2272, 0.8947], ["O", 0.7572, 0.2553, 0.2131], ["O", 0.8169, 0.4311, 0.0284], ["Sr", 0.3954, 0.802, 0.0035], ["O", 0.9568, 0.4149, 0.4521], ["Zr", 0.3231, 0.3526, 0.6524], ["Sr", 0.1496, 0.4207, 0.3558], ["Zr", 0.5523, 0.8297, 0.7607], ["Sr", 0.6412, 0.5649, 0.972], ["Zr", 0.8786, 0.5805, 0.4301], ["Zr", 0.3214, 0.8895, 0.5449], ["N", 0.9904, 0.8775, 0.7556], ["O", 0.6702, 0.0379, 0.4917], ["N", 0.0345, 0.8769, 0.3214], ["O", 0.764, 0.0427, 0.7613], ["Zr", 0.9542, 0.7535, 0.9699], ["O", 0.5348, 0.2349, 0.408], ["N", 0.7478, 0.2674, 0.6199], ["Zr", 0.9291, 0.3125, 0.6027], ["N", 0.4227, 0.7357, 0.574], ["N", 0.681, 0.2618, 0.9025], ["O", 0.1866, 0.7939, 0.643], ["O", 0.4774, 0.9701, 0.6509], ["Sr", 0.6436, 0.82, 0.4744], ["O", 0.8767, 0.9224, 0.9745], ["O", 0.1152, 0.031, 0.8867], ["O", 0.2644, 0.8831, 0.1558], ["O", 0.3404, 0.3541, 0.2647], ["Zr", 0.7881, 0.2335, 0.0381], ["O", 0.0428, 0.8024, 0.1129], ["O", 0.4794, 0.5828, 0.3178], ["Zr", 0.6269, 0.0808, 0.8908], ["O", 0.0888, 0.4031, 0.8844], ["O", 0.7391, 0.543, 0.5406], ["O", 0.9422, 0.1836, 0.9538], ["O", 0.45, 0.0953, 0.928], ["O", 0.7289, 0.4888, 0.7969], ["N", 0.9915, 0.1575, 0.692]]}, "run_times": ["r²SCAN and HSE06 on the channel's crystal in our DFT code (4 atoms): 11 s on 16 vCPUs (Intel Xeon).", "melt, quench and vibrations of the glass with PET-MAD, 6 runs (103 atoms): 881 to 2,133 s each on 4 vCPUs (AMD EPYC, Intel Xeon).", "r²SCAN relaxation of the glass in our DFT code, 6 runs (103 atoms): 178 to 1,825 s each on 16 vCPUs (AMD EPYC).", "levels of the glass in our DFT code, once with HSE06 and twice with dielectric-dependent PBE0, 6 runs (103 atoms): 225 to 472 s each on 16 vCPUs (AMD EPYC, Intel Xeon).", "melt and quench of the insulator on the channel with PET-MAD, 10 runs (284 atoms): 1,249 to 4,501 s each on 16 vCPUs (AMD EPYC).", "r²SCAN relaxation of the stack in our DFT code, 10 runs (374 atoms): 366 to 1,311 s each on 16 vCPUs (AMD EPYC, Intel Xeon)."]}